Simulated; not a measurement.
{"formula": "Na2BaCeSe4", "space_group": "P2/m", "property": "orbital make-up of the electronic states", "method": {"name": "r²SCAN+rVV10, with Löwdin's projections of the states", "program": "our DFT code", "known_error": "In our tests on 61 crystals, our DFT code and VASP agreed within 0.05 eV on a centre and 1 point on a share nine times in ten, but another choice of orbitals often changes a share by 10 to 60% of itself, and typically moves a centre by 0.1 eV, or by 0.3 for an early metal's d and 0.7 for a metal's p."}, "notes": ["Our DFT code projects the states on free atoms' orbitals, made orthogonal by Löwdin's method, and our own script averages over energy, so counts and shares are approximate.", "A shell's centre is the mean energy of the middle 80% of its filled states, over all its element's atoms, and its marks are the means around their 10% and 90% points. Its count includes its share of the bonds, so a formally empty shell has one too.", "Energies are from the valence-band top, and states are counted down to −12 eV, or −17 for Ba 5p, Ce 5d and Se 4p. A shell may have gaps between its marks, so its centre is a mean and needn't be a level. Weight in a distant band can pull a mark far out, and the centre too.", "The shares of the highest filled and the lowest empty state are means over any states that are degenerate with them. Those within 0.3 eV can differ, since a flatter band nearby can outweigh that state.", "The rest of the states lies in shells that aren't named, such as most elements' outer s, or in no orbital, as between the atoms. Most metals' empty p shells aren't projected on, so their neighbours' counts and shares take in part of that weight.", "The empty d shell of Ba is projected on for the shares, and not for the counts.", "The d shells of Ba and Ce are wide enough to take in part of the neighbours' states, so their weight in the filled states can be too high.", "These states are calculated without spin–orbit coupling, which would split Ba 5p, Ce 4f and Se 4p.", "The remaining notes are on the crystal's structure and ground state.", "r²SCAN leaves the 4f electron of trivalent Ce at the Fermi level, which can make an insulator a metal. A partly filled 4f shell has several states in r²SCAN, and a calculation can end in one that is up to 0.1 eV per atom above the lowest."], "caution": "The crystal's structure or ground state is in some doubt; see the notes after the results.", "structure": {"cell": {"a": 7.253, "b": 4.373, "c": 7.756, "beta": 110.69}, "sites": [["Na", "1a", 0, 0, 0], ["Na", "1f", 0, 0.5, 0.5], ["Ba", "1e", 0.5, 0.5, 0], ["Ce", "1g", 0.5, 0, 0.5], ["Se", "2m", 0.2571, 0, 0.7139], ["Se", "2n", 0.2615, 0.5, 0.2772]], "relaxed_in": "r²SCAN+rVV10", "starting_structure": "a calculated one from the Alexandria database"}, "values": {"filled_shells": {"Ba 5p": {"electrons_per_atom": 6.0, "centre_eV": -11.8, "lower_mark_eV": -12.5, "upper_mark_eV": -10.5}, "Ce 5d": {"electrons_per_atom": 2.1, "centre_eV": null, "lower_mark_eV": null, "upper_mark_eV": -1.0}, "Ce 4f": {"electrons_per_atom": 1.0, "centre_eV": -0.72, "lower_mark_eV": -1.4, "upper_mark_eV": -0.3}, "Se 4p": {"electrons_per_atom": 4.9, "centre_eV": -1.29, "lower_mark_eV": -2.3, "upper_mark_eV": -0.4}}, "shares_within_0.3_eV_of_the_valence_band_top_percent": {"Se 4p": 86, "Ce 4f": 8, "Ba 5d": 2, "Ce 5d": 1, "the rest": 3}, "shares_within_0.3_eV_of_the_conduction_band_bottom_percent": {"Ce 4f": 97, "Se 4p": 2}, "shares_of_the_highest_filled_state_percent": {"Se 4p": 95, "Ce 5d": 1, "the rest": 3}, "shares_of_the_lowest_empty_state_percent": {"Ce 4f": 99, "the rest": 1}}, "ground_state": {"method": "r²SCAN+rVV10", "program": "our DFT code", "energy_above_hull_meV_per_atom": 62, "magnetic_order": "none"}, "notes_on_the_results": {"notes": ["Part of Ce 5d lies far down, among the s bands, which pull its lower mark down to −10.9 eV, and can pull its centre too, which comes out at −2.67 eV, so neither is given as a value.", "The highest energy at which Ba 5p holds most of the states is −11.73 eV, with no empty range between that and the next filled states.", "The remaining notes are on the crystal's structure and ground state.", "At its size, the gap in r²SCAN+rVV10 is typically 20 to 40% too narrow, by our tests, and can be under half the real one.", "Its Ce comes out tetravalent, with no moment, which is doubtful in a compound without N, O, F or Cl: in our tests Ce was trivalent in all 30 such compounds that had a gap and a measured structure, though most of their formulas ask for that. So the real crystal, if it exists, may have moments on Ce, and then a narrower gap or none, whatever the method's usual error."]}, "run_times": {"this_property": ["Our DFT code, r²SCAN+rVV10 single point with density of states, 2 runs (8 atoms, 140 k-points, 832-point k-mesh for the density of states): 33 to 46 s each on 16 vCPUs (Intel Xeon).", "Of these, the runs added for the analysis of the shells (methods run: r²SCAN+rVV10) used 8.8 vCPU-minutes.", "Of these, the runs added for the analysis of the band edges (methods run: r²SCAN+rVV10) used 12 vCPU-minutes.", "A calculation may also rest on runs that weren't added for it."]}}